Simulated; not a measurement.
{"series": "HfO2 with 2n Al on cation sites and n anion vacancies, in a cell of 32 formula units, with the dopants filling adjacent cation planes in turn, normal to the polar phase's c axis, stress-free", "what_changes": "the number n", "about": "These values are gathered from the members' own records, and the series may have further members that aren't given here. A pair of members is compared in the methods that have both. The methods disagree on it if two put it in opposite orders, each by more than any stated margin, and it's otherwise too close to tell if one is within that margin. Signs are counted likewise. A percentage is null where the mean size is within the margin. Agreement between methods doesn't show that they're right.", "quantities": [{"quantity": "the monoclinic (P2₁/c) phase's energy over the polar phase's, in meV per formula unit", "methods_and_checks": ["DFT, from structures that the learned potential PET-MAD proposed. Each semilocal functional has its own relaxations, and any other method is a single point on those of r²SCAN+rVV10. The nearest checks against measurements follow, for r²SCAN+rVV10. The tetragonal phase's energy over the monoclinic's at 0 K, against the heats of that change in hot HfO2 and ZrO2: 28% too high on 2 values (mark 30%); the change is 98% off. This missed our marks. Whether the dopants with which one lab found a high remanent polarisation (Y, La, Sr, Ba, Nd, Sm and Er) favour polar over monoclinic HfO2, at 6.25%, more than those with a low one (Al, Ga, In, Mg, Co and Ni): 42 of 42 pairs go the right way. This met our marks. The order within either group wasn't tested. Which way HfO2's phases move with more Y, Sr, Ba, Mg or Ce, against experiment: 5 of 6 go the right way. This met our marks. The wrong one is Mg's."], "members": [{"member": "n = 0 (Hf32O64)", "r²SCAN+rVV10": -44.2, "r²SCAN": -61.7, "PBEsol": -60.8, "LDA": -49.6, "HSE06": -69.3, "RPA@r²SCAN": -45.1}, {"member": "n = 1 (Hf30Al2O63)", "r²SCAN+rVV10": -36.5, "r²SCAN": -52.7, "PBEsol": -52.4, "LDA": -41.7, "HSE06": -60.9}, {"member": "n = 2 (Hf28Al4O62)", "r²SCAN": -41.0, "PBEsol": -38.2, "LDA": -25.0, "HSE06": -49.8}]}, {"quantity": "the tetragonal (P4₂/nmc) phase's energy over the polar phase's, in meV per formula unit", "methods_and_checks": ["DFT, from structures that the learned potential PET-MAD proposed. Each semilocal functional has its own relaxations, and any other method is a single point on those of r²SCAN+rVV10. The nearest checks against measurements follow, for r²SCAN+rVV10. The tetragonal phase's energy over the monoclinic's at 0 K, against the heats of that change in hot HfO2 and ZrO2: 28% too high on 2 values (mark 30%); the change is 98% off. This missed our marks. Whether the dopants with which one lab found a high remanent polarisation (Y, La, Sr, Ba, Nd, Sm and Er) favour polar over monoclinic HfO2, at 6.25%, more than those with a low one (Al, Ga, In, Mg, Co and Ni): 42 of 42 pairs go the right way. This met our marks. The order within either group wasn't tested. Which way HfO2's phases move with more Y, Sr, Ba, Mg or Ce, against experiment: 5 of 6 go the right way. This met our marks. The wrong one is Mg's."], "members": [{"member": "n = 0 (Hf32O64)", "r²SCAN+rVV10": 81.3, "r²SCAN": 82.7, "PBEsol": 75.3, "LDA": 68.3, "HSE06": 77.2, "RPA@r²SCAN": 74.4}, {"member": "n = 1 (Hf30Al2O63)", "note": "Its own record lists a doubt. The cell that is listed as tetragonal is so only on average. It has distorted with the cell's own period, and only 42% of the Hf and Zr that could have eight bonds keep them. An undistorted tetragonal phase would lie higher.", "r²SCAN+rVV10": 19.3, "r²SCAN": 18.9, "PBEsol": 18.8, "LDA": 16.4, "HSE06": 15.5}, {"member": "n = 2 (Hf28Al4O62)", "note": "Its own record lists a doubt. The cell that is listed as tetragonal is so only on average. It has distorted with the cell's own period, and only 62% of the Hf and Zr that could have eight bonds keep them. An undistorted tetragonal phase would lie higher.", "r²SCAN": 2.2, "PBEsol": 4.5, "LDA": 6.1, "HSE06": -0.9}]}, {"quantity": "the polar phase's gap, in eV", "methods_and_checks": ["DFT, from structures that the learned potential PET-MAD proposed. Each semilocal functional has its own relaxations, and any other method is a single point on those of r²SCAN+rVV10. The gap counts a defect's level. The nearest checks against measurements follow. The HSE06 gap, against a film of Hf0.5Zr0.5O2: 6% too high on 1 value (mark 10%). This met our marks."], "members": [{"member": "n = 0 (Hf32O64)", "r²SCAN+rVV10": 4.98, "r²SCAN": 4.98, "PBEsol": 4.38, "LDA": 4.37, "HSE06": 6.14, "G₀W₀@r²SCAN": 6.47}, {"member": "n = 1 (Hf30Al2O63)", "r²SCAN+rVV10": 4.67, "r²SCAN": 4.72, "PBEsol": 4.16, "LDA": 4.13, "HSE06": 5.86}, {"member": "n = 2 (Hf28Al4O62)", "r²SCAN+rVV10": 4.41, "r²SCAN": 4.44, "PBEsol": 3.94, "LDA": 3.94, "HSE06": 5.61}], "agreement": {"margin": 0.03, "all methods": {"on_each_member's_sign": {"agree": 3, "disagree": 0}, "on_each_pair's_order": {"agree": 3, "disagree": 0}}, "r²SCAN against r²SCAN+rVV10": {"on_each_member's_sign": {"agree": 3, "disagree": 0}, "on_each_pair's_order": {"agree": 3, "disagree": 0}, "mean_difference": 0.0267, "mean_absolute_difference_as_percent_of_the_mean_size": 0.6, "mean_absolute_difference_in_changes_between_members_as_percent_of_their_mean_size": 8.8}, "PBEsol against r²SCAN+rVV10": {"on_each_member's_sign": {"agree": 3, "disagree": 0}, "on_each_pair's_order": {"agree": 3, "disagree": 0}, "mean_difference": -0.527, "mean_absolute_difference_as_percent_of_the_mean_size": 11.2, "mean_absolute_difference_in_changes_between_members_as_percent_of_their_mean_size": 22.8}, "LDA against r²SCAN+rVV10": {"on_each_member's_sign": {"agree": 3, "disagree": 0}, "on_each_pair's_order": {"agree": 3, "disagree": 0}, "mean_difference": -0.54, "mean_absolute_difference_as_percent_of_the_mean_size": 11.5, "mean_absolute_difference_in_changes_between_members_as_percent_of_their_mean_size": 24.6}, "HSE06 against r²SCAN+rVV10": {"on_each_member's_sign": {"agree": 3, "disagree": 0}, "on_each_pair's_order": {"agree": 3, "disagree": 0}, "mean_difference": 1.18, "mean_absolute_difference_as_percent_of_the_mean_size": 25.2, "mean_absolute_difference_in_changes_between_members_as_percent_of_their_mean_size": 7.0}}}, {"quantity": "the barrier to uniform reversal by the tetragonal structure, in meV per formula unit", "methods_and_checks": ["DFT, from structures that the learned potential PET-MAD proposed. Each semilocal functional has its own relaxations, and any other method is a single point on those of r²SCAN+rVV10. A barrier is its top over the starting state, so it leaves out the larger climb from any lower structure on the way. Barriers have no measured values. The nearest checks against measurements follow, for r²SCAN+rVV10. The steepest slope of a uniform reversal's energy against its polarisation, on the route where it's least, against the coercive fields along c of (111) HfO2 films with Ce, Y or Zr: 7.7 times as large on 5 values (mark 50%). This missed our marks. Films switch by nuclei and moving walls."], "members": [{"member": "n = 0 (Hf32O64)", "r²SCAN+rVV10": 85.6, "r²SCAN": 84.6, "PBEsol": 79.8, "LDA": 78.9, "HSE06": 80.2, "RPA@r²SCAN": 83.9}, {"member": "n = 1 (Hf30Al2O63)", "r²SCAN+rVV10": 68.9, "r²SCAN": 65.0, "PBEsol": 67.6, "LDA": 72.8, "HSE06": 63.0}, {"member": "n = 2 (Hf28Al4O62)", "note": "No value, as the reversed state relaxed to a structure nearer to the tetragonal phase."}], "agreement": {"margin": 2.0, "all methods": {"on_each_member's_sign": {"agree": 2, "disagree": 0}, "on_each_pair's_order": {"agree": 1, "disagree": 0}}, "r²SCAN against r²SCAN+rVV10": {"on_each_member's_sign": {"agree": 2, "disagree": 0}, "on_each_pair's_order": {"agree": 1, "disagree": 0}, "mean_difference": -2.45, "mean_absolute_difference_as_percent_of_the_mean_size": 3.2, "mean_absolute_difference_in_changes_between_members_as_percent_of_their_mean_size": 17.4}, "PBEsol against r²SCAN+rVV10": {"on_each_member's_sign": {"agree": 2, "disagree": 0}, "on_each_pair's_order": {"agree": 1, "disagree": 0}, "mean_difference": -3.55, "mean_absolute_difference_as_percent_of_the_mean_size": 4.6, "mean_absolute_difference_in_changes_between_members_as_percent_of_their_mean_size": 26.9}, "LDA against r²SCAN+rVV10": {"on_each_member's_sign": {"agree": 2, "disagree": 0}, "on_each_pair's_order": {"agree": 1, "disagree": 0}, "mean_difference": -1.4, "mean_absolute_difference_as_percent_of_the_mean_size": 6.9, "mean_absolute_difference_in_changes_between_members_as_percent_of_their_mean_size": 63.5}, "HSE06 against r²SCAN+rVV10": {"on_each_member's_sign": {"agree": 2, "disagree": 0}, "on_each_pair's_order": {"agree": 1, "disagree": 0}, "mean_difference": -5.65, "mean_absolute_difference_as_percent_of_the_mean_size": 7.3, "mean_absolute_difference_in_changes_between_members_as_percent_of_their_mean_size": 3.0}}}, {"quantity": "the barrier to uniform reversal across the cation planes, in meV per formula unit", "methods_and_checks": ["DFT, from structures that the learned potential PET-MAD proposed. Each semilocal functional has its own relaxations, and any other method is a single point on those of r²SCAN+rVV10. A barrier is its top over the starting state, so it leaves out the larger climb from any lower structure on the way. Barriers have no measured values. The nearest checks against measurements follow, for r²SCAN+rVV10. The steepest slope of a uniform reversal's energy against its polarisation, on the route where it's least, against the coercive fields along c of (111) HfO2 films with Ce, Y or Zr: 7.7 times as large on 5 values (mark 50%). This missed our marks. Films switch by nuclei and moving walls."], "members": [{"member": "n = 0 (Hf32O64)", "r²SCAN+rVV10": 167.7, "r²SCAN": 182.0, "PBEsol": 170.5, "LDA": 166.2, "HSE06": 200.1, "RPA@r²SCAN": 180.2}, {"member": "n = 1 (Hf30Al2O63)", "r²SCAN+rVV10": 137.3, "r²SCAN": 150.3, "PBEsol": 139.5, "LDA": 135.4, "HSE06": 165.3}, {"member": "n = 2 (Hf28Al4O62)", "r²SCAN+rVV10": 121.4, "r²SCAN": 131.4, "PBEsol": 118.9, "LDA": 115.5, "HSE06": 145.3}], "agreement": {"margin": 2.0, "all methods": {"on_each_member's_sign": {"agree": 3, "disagree": 0}, "on_each_pair's_order": {"agree": 3, "disagree": 0}}, "r²SCAN against r²SCAN+rVV10": {"on_each_member's_sign": {"agree": 3, "disagree": 0}, "on_each_pair's_order": {"agree": 3, "disagree": 0}, "mean_difference": 12.4, "mean_absolute_difference_as_percent_of_the_mean_size": 8.7, "mean_absolute_difference_in_changes_between_members_as_percent_of_their_mean_size": 9.3}, "PBEsol against r²SCAN+rVV10": {"on_each_member's_sign": {"agree": 3, "disagree": 0}, "on_each_pair's_order": {"agree": 3, "disagree": 0}, "mean_difference": 0.833, "mean_absolute_difference_as_percent_of_the_mean_size": 1.8, "mean_absolute_difference_in_changes_between_members_as_percent_of_their_mean_size": 11.4}, "LDA against r²SCAN+rVV10": {"on_each_member's_sign": {"agree": 3, "disagree": 0}, "on_each_pair's_order": {"agree": 3, "disagree": 0}, "mean_difference": -3.1, "mean_absolute_difference_as_percent_of_the_mean_size": 2.2, "mean_absolute_difference_in_changes_between_members_as_percent_of_their_mean_size": 9.5}, "HSE06 against r²SCAN+rVV10": {"on_each_member's_sign": {"agree": 3, "disagree": 0}, "on_each_pair's_order": {"agree": 3, "disagree": 0}, "mean_difference": 28.1, "mean_absolute_difference_as_percent_of_the_mean_size": 19.8, "mean_absolute_difference_in_changes_between_members_as_percent_of_their_mean_size": 18.4}}}, {"quantity": "the barrier on the lowest free path found, in meV per formula unit", "methods_and_checks": ["DFT, from structures that the learned potential PET-MAD proposed. Each semilocal functional has its own relaxations, and any other method is a single point on those of r²SCAN+rVV10. A barrier is its top over the starting state, so it leaves out the larger climb from any lower structure on the way. On a free path the rows of atoms needn't reverse in step, so its barrier depends on the cell's size. The main method is r²SCAN+rVV10. The other methods have only the saddle that is highest in the main one. Barriers have no measured values. The nearest checks against measurements follow, for r²SCAN+rVV10. The steepest slope of a uniform reversal's energy against its polarisation, on the route where it's least, against the coercive fields along c of (111) HfO2 films with Ce, Y or Zr: 7.7 times as large on 5 values (mark 50%). This missed our marks. Films switch by nuclei and moving walls."], "members": [{"member": "n = 0 (Hf32O64)", "r²SCAN+rVV10": 60.9, "r²SCAN": 65.4, "PBEsol": 60.0, "LDA": 59.7}, {"member": "n = 1 (Hf30Al2O63)", "r²SCAN": 53.4, "PBEsol": 51.1}, {"member": "n = 2 (Hf28Al4O62)", "note": "Not every route had a reversed state to search towards.", "r²SCAN+rVV10": 37.6, "r²SCAN": 33.5, "PBEsol": 38.6, "LDA": 42.8, "HSE06": 30.6}]}, {"quantity": "the polarisation that reverses by the tetragonal structure, in μC/cm²", "methods_and_checks": ["DFT, from structures that the learned potential PET-MAD proposed. Each semilocal functional has its own relaxations, and any other method is a single point on those of r²SCAN+rVV10. The nearest checks against measurements follow, for r²SCAN+rVV10. The polarisation by the tetragonal route, against spontaneous ones inferred from Y-doped HfO2 films: 12% off on 3 values (mark 20%). This met our marks. That polarisation, against √3 times the remanent one of (111) HfO2 films with Ce, Y or Zr: 2.1 times as large on 5 values (mark 20%); the changes are 46% off; 2 of 2 go the right way. This missed our marks. A remanent value counts only the part of a film that is polar and switches."], "members": [{"member": "n = 0 (Hf32O64)", "r²SCAN+rVV10": 53.9, "r²SCAN": 52.2, "PBEsol": 54.4, "LDA": 56.9}, {"member": "n = 1 (Hf30Al2O63)", "r²SCAN+rVV10": 46.6, "r²SCAN": 44.2, "PBEsol": 47.4, "LDA": 51.0}, {"member": "n = 2 (Hf28Al4O62)", "note": "No value, as the reversed state relaxed to a structure nearer to the tetragonal phase."}], "agreement": {"margin": 0.3, "all methods": {"on_each_member's_sign": {"agree": 2, "disagree": 0}, "on_each_pair's_order": {"agree": 1, "disagree": 0}}, "r²SCAN against r²SCAN+rVV10": {"on_each_member's_sign": {"agree": 2, "disagree": 0}, "on_each_pair's_order": {"agree": 1, "disagree": 0}, "mean_difference": -2.05, "mean_absolute_difference_as_percent_of_the_mean_size": 4.1, "mean_absolute_difference_in_changes_between_members_as_percent_of_their_mean_size": 9.6}, "PBEsol against r²SCAN+rVV10": {"on_each_member's_sign": {"agree": 2, "disagree": 0}, "on_each_pair's_order": {"agree": 1, "disagree": 0}, "mean_difference": 0.65, "mean_absolute_difference_as_percent_of_the_mean_size": 1.3, "mean_absolute_difference_in_changes_between_members_as_percent_of_their_mean_size": 4.1}, "LDA against r²SCAN+rVV10": {"on_each_member's_sign": {"agree": 2, "disagree": 0}, "on_each_pair's_order": {"agree": 1, "disagree": 0}, "mean_difference": 3.7, "mean_absolute_difference_as_percent_of_the_mean_size": 7.4, "mean_absolute_difference_in_changes_between_members_as_percent_of_their_mean_size": 19.2}}}, {"quantity": "the polarisation that reverses across the cation planes, in μC/cm²", "methods_and_checks": ["DFT, from structures that the learned potential PET-MAD proposed. Each semilocal functional has its own relaxations, and any other method is a single point on those of r²SCAN+rVV10. The nearest checks against measurements follow, for r²SCAN+rVV10. The polarisation by the tetragonal route, against spontaneous ones inferred from Y-doped HfO2 films: 12% off on 3 values (mark 20%). This met our marks. That polarisation, against √3 times the remanent one of (111) HfO2 films with Ce, Y or Zr: 2.1 times as large on 5 values (mark 20%); the changes are 46% off; 2 of 2 go the right way. This missed our marks. A remanent value counts only the part of a film that is polar and switches."], "members": [{"member": "n = 0 (Hf32O64)", "r²SCAN+rVV10": 68.2, "r²SCAN": 69.3, "PBEsol": 67.7, "LDA": 67.4}, {"member": "n = 1 (Hf30Al2O63)", "r²SCAN+rVV10": 70.2, "r²SCAN": 71.8, "PBEsol": 69.6, "LDA": 69.0}, {"member": "n = 2 (Hf28Al4O62)", "r²SCAN+rVV10": 74.7, "r²SCAN": 76.1, "PBEsol": 73.8, "LDA": 73.4}], "agreement": {"margin": 0.3, "all methods": {"on_each_member's_sign": {"agree": 3, "disagree": 0}, "on_each_pair's_order": {"agree": 3, "disagree": 0}}, "r²SCAN against r²SCAN+rVV10": {"on_each_member's_sign": {"agree": 3, "disagree": 0}, "on_each_pair's_order": {"agree": 3, "disagree": 0}, "mean_difference": 1.37, "mean_absolute_difference_as_percent_of_the_mean_size": 1.9, "mean_absolute_difference_in_changes_between_members_as_percent_of_their_mean_size": 7.7}, "PBEsol against r²SCAN+rVV10": {"on_each_member's_sign": {"agree": 3, "disagree": 0}, "on_each_pair's_order": {"agree": 3, "disagree": 0}, "mean_difference": -0.667, "mean_absolute_difference_as_percent_of_the_mean_size": 0.9, "mean_absolute_difference_in_changes_between_members_as_percent_of_their_mean_size": 6.2}, "LDA against r²SCAN+rVV10": {"on_each_member's_sign": {"agree": 3, "disagree": 0}, "on_each_pair's_order": {"agree": 3, "disagree": 0}, "mean_difference": -1.1, "mean_absolute_difference_as_percent_of_the_mean_size": 1.5, "mean_absolute_difference_in_changes_between_members_as_percent_of_their_mean_size": 7.7}}}]}